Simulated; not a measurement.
{"formula": "EuFeP2O7", "space_group": "P-1", "property": "Bader charges", "method": {"name": "r²SCAN+U (U = 2.5 eV on Fe), with Bader's analysis of the density", "program": "our DFT code", "known_error": "In our tests on over 100 crystals, our DFT code's and VASP's mean charges of an element differed by 0.01 e in the median, and by about 0.3 e at most, in perchlorates, where our DFT code's match a calculation with all the electrons."}, "notes": ["Sites are numbered by element in the order of the structure's list, and are given only where an element's atoms differ by 0.05 e or more.", "A Bader charge is not an oxidation state: in a salt it's usually smaller, and in an alloy it also counts how the atoms share the space.", "Our own script averages the atoms' charges, and gives any maximum of the density on a bond between two like atoms of a non-metal or metalloid to those atoms.", "The remaining notes are on the crystal's structure and ground state.", "r²SCAN can make the volume of a compound of divalent Eu 5% too small.", "r²SCAN puts europium's filled 4f states too high, so the real gap may be much wider than r²SCAN's.", "r²SCAN+U can choose the wrong magnetic order, or give one to a crystal that really has none."], "caution": "The crystal's structure or ground state is in some doubt; see the notes after the results.", "structure": {"cell": {"a": 6.735, "b": 6.719, "c": 6.541, "alpha": 66.01, "beta": 89.4, "gamma": 83.34}, "sites": [["Eu", "2i", 0.1364, 0.2341, 0.2825], ["Fe", "2i", 0.3438, 0.4036, 0.72], ["P", "2i", 0.1337, 0.7286, 0.244], ["P", "2i", 0.3631, 0.8613, 0.8365], ["O", "2i", 0.0275, 0.3744, 0.8297], ["O", "2i", 0.0536, 0.8635, 0.3677], ["O", "2i", 0.2258, 0.8983, 0.0274], ["O", "2i", 0.2609, 0.7076, 0.7679], ["O", "2i", 0.3052, 0.5462, 0.3726], ["O", "2i", 0.3725, 0.0908, 0.6597], ["O", "2i", 0.4331, 0.2478, 0.0457]], "relaxed_in": "r²SCAN+U (U = 2.5 eV on Fe)", "starting_structure": "a guess, made by putting other elements into another crystal's structure, and relaxing or resizing it with learned potentials"}, "values": {"mean_charges_e": {"Eu": 1.71, "Fe": 1.53, "P": 3.87, "O": -1.57}, "charges_of_unlike_sites_e": {"O1": -1.56, "O2": -1.56, "O3": -1.62, "O4": -1.56, "O5": -1.56, "O6": -1.56, "O7": -1.55}, "mean_basin_volumes_Å3": {"Eu": 18.0, "Fe": 10.6, "P": 2.8, "O": 14.3}}, "ground_state": {"method": "r²SCAN+U", "program": "our DFT code", "energy_above_hull_meV_per_atom": 15, "magnetic_order": "ferrimagnetic", "kind_of_order_is_decided_in_this_method": false}, "notes_on_the_results": {"notes": ["The remaining notes are on the crystal's structure and ground state.", "The lowest calculated mixture of competing phases rests on the fitted energy of Fe, with which that metal's compounds are usually off by 0.1 eV for each of its atoms, and seldom by over 0.3. Alloys and other metal-rich compounds of Fe are left out in r²SCAN+U, and one of them might lower the mixture.", "Going by its formulas, the lowest mixture of competing phases holds more trivalent Eu than the crystal does. r²SCAN binds that ion too weakly, and so puts the crystal too low against that mixture.", "The magnetic order is undecided, since the lowest states are too close to rank with confidence."]}, "run_times": {"this_property": ["Our DFT code, r²SCAN+U single point with Bader charges (22 atoms, 168 k-points, spin-polarised): 2.3 min on 16 vCPUs (Intel Xeon)."]}}